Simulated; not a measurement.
{"formula": "LaNi2Au", "space_group": "Pmma", "property": "electric field gradients and quadrupole couplings", "method": {"name": "r²SCAN", "program": "our DFT code", "known_error": "These runs use's own PAW data, which differ from the ground state's."}, "notes": ["The gradients are for atoms at rest. Vzz is the tensor's principal value of largest size. A coupling is the size of eQVzz/h, for the isotope's tabulated quadrupole moment Q (Stone, IAEA, INDC(NDS)-0833, 2021). A site's number counts its element's sites in the structure's order.", "Spin–orbit coupling is left out, which can move the gradients at and beside Au. In our tests it moved some heavy elements' by next to nothing, and Bi's in Bi₂Se₃ by over half."], "caution": "Some of these results are doubtful; see the notes after them.", "values": {"sites": {"La": {"Vzz_1e21_V_per_m2": -3.27, "asymmetry": 0.76, "isotope": "139La", "quadrupole_coupling_size_MHz": 16.3, "highest_NQR_line_MHz": 3.28}, "Ni1": {"Vzz_1e21_V_per_m2": -1.31, "asymmetry": 0.34, "isotope": "61Ni", "quadrupole_coupling_size_MHz": 5.13, "highest_NQR_line_MHz": 2.61}, "Ni2": {"Vzz_1e21_V_per_m2": 3.42, "asymmetry": 0.14, "isotope": "61Ni", "quadrupole_coupling_size_MHz": 13.4, "highest_NQR_line_MHz": 6.72}, "Au": {"Vzz_1e21_V_per_m2": -24.7, "asymmetry": 0.22, "Vzz_axis": "along c", "isotope": "197Au", "quadrupole_coupling_size_MHz": 327, "highest_NQR_line_MHz": 165}}}, "structure": {"cell": {"a": 4.967, "b": 4.069, "c": 7.057}, "sites": [["La", "2e", 0.25, 0, 0.2971], ["Ni", "2b", 0, 0.5, 0], ["Ni", "2e", 0.25, 0, 0.9178], ["Au", "2f", 0.25, 0.5, 0.6634]], "relaxed_in": "r²SCAN", "starting_structure": "a guess, made by putting other elements into another crystal's structure, and relaxing or resizing it with learned potentials"}, "ground_state": {"method": "r²SCAN", "program": "our DFT code", "energy_above_hull_meV_per_atom": 0, "magnetic_order": "none"}, "notes_on_the_results": {"notes": ["By Löwdin's projections in our DFT code, Au's d orbitals hold 9.62 electrons, and dxy + dx²−y² − (dxz + dyz)/2 − dz² is 0.00, with z along the axis of Vzz. These counts move charge from anions to cations, so they compare only between sites with like neighbours, and to about 0.03 electron. A positive imbalance makes Vzz more positive, but uneven p orbitals, which aren't counted, often outweigh it.", "The gradient at Au is less sure than the known error says. Those of linear gold(I) were 11 to 38% too small, and those of square-planar gold(III) up to 1.9 mm/s off, most of all where the measured one is near zero.", "The gradient at Ni1 and Ni2 is less sure than the known error says. In our repeats of gradients over 0.3 × 10²¹ V/m² that passed our other checks, our DFT code's and VASP's sizes differed by over a quarter at 17 of 48 sites of Ni, against 4% of the sites of most other elements.", "At La, Ni1 and Ni2, a coarser mesh of k-points may change the gradient by up to a quarter, or by 0.04 × 10²¹ V/m² where it is small."]}, "run_times": {"this_property": ["Our DFT code, r²SCAN single point with electric field gradients (8 atoms, 2,688 k-points): 3.4 min on 4 vCPUs (Intel Xeon).", "Our DFT code, r²SCAN single point with electric field gradients on a coarser k-mesh as a check (8 atoms, 1,344 k-points): 1.8 min on 4 vCPUs (Intel Xeon).", "Our DFT code, r²SCAN single point (8 atoms, 630 k-points): 45 s on 4 vCPUs (AMD EPYC).", "Together these used 24 vCPU-minutes."]}}